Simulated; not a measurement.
{"title": "A matched pair for the selective deposition of Co: CoCp(CO)₂, with no inhibitor, on Cu(111) and on Si₃N₄", "precursor": "CoCp(CO)₂ [dicarbonyl(cyclopentadienyl)cobalt]", "co-reactant": "H₂ [hydrogen]", "series": ["Selective deposition: each precursor, with no inhibitor, on two surfaces. The first is bare Cu(111), and the second is amorphous Si₃N₄ with 4.3 NH₂ and 4.3 NH per nm²", "Selective deposition: CoCp(CO)₂ [dicarbonyl(cyclopentadienyl)cobalt], with no inhibitor, on two surfaces. The first is bare Cu(111), and the second is each member in turn"], "method": "Plane-wave PAW DFT, on periodic slabs. Learned potentials quenched any glass and proposed the poses and paths, and r²SCAN+rVV10 refined the lowest, so it gives the structures, bond lengths and charges. The other functionals' energies are single points on those structures, with hybrids only where the slab has a gap. A lower pose or path may exist, and only a few sorts of first reaction were searched.", "known_errors": "Such calculations failed our test of whether they predict a measured selectivity. A kinetic rule, which we fixed beforehand, turned their energies into a call of growth on one surface, on the other, or with no selectivity. It was right for 22 of 50 published cases (44%), where always saying “no selectivity” is right for 25. Of the 25 selective cases it got 6 and had 3 backwards, and it called 9 of the other 25 selective. Where all the functionals agreed it was right for 19 of 38. On 24 further cases it got 11, as does that same guess. This tests the slabs, the energies and that rule together, and says nothing of any one energy's accuracy. The simpler comparisons of rates that are given here weren't tested themselves, and neither they nor the methods' agreement should be read as a forecast of whether or where a film grows. Each surface is one small, ideal patch, which is taken to stay as it is. A rate is that of the most reactive site that was found, however scarce, so a face with few such sites can seem as reactive as one with many. Steps, grain boundaries, dirt, later reactions, the precursor's decomposition in the gas and the growth of nuclei are left out, so a ratio of first steps' rates isn't a film's selectivity. This method's transition states missed our check against measurements: r²SCAN+rVV10 put 18 of 19, mostly of small molecules on silicon and metals, lower against the gas than experiments do, and was off by 0.38 eV on average (76% of their mean size, or 3.7 decades in a rate at 250 °C), and rev-vdW-DF2 by 0.30 eV (59%). A second check judged r²SCAN+rVV10's mean errors by pass marks that we fixed beforehand. Its measurements are mostly of small molecules, and its desorptions mostly of weakly bound ones, near 200 K. The 55 free-energy barriers to desorption from metals were 22% off, mostly too high, which passes, but is no better than guessing one value for all (rev-vdW-DF2 was 30% off, mostly too low, and misses). Without Au and Ag r²SCAN+rVV10's error is 32%, which would miss. The 31 on bare oxides and graphite were 18% off, which passes (rev-vdW-DF2 was 29% off, and misses). The 20 prefactors of desorption were 1.5 decades off, mostly too high, which only just passes, but is no better than guessing one value for all. The 16 free-energy barriers to a first reaction on metals were 26% off, mostly too low, which misses (rev-vdW-DF2 was 26% off, mostly too low, and misses). The 14 free-energy barriers to a layer's decomposition on metals were 51% off, mostly too high, which misses, and is no better than guessing one value for all (rev-vdW-DF2 was 50% off, and misses). The worst was four times too high, in a perfect layer that left its fragments no free site, and 3 more layers gave no value. The 10 chances that a precursor reacts at a collision were 4.2 decades off, too high in 8, which misses, and is no better than guessing one value for all (rev-vdW-DF2 was 4.0 decades off, too high in 8, and misses). About half of those references are our estimates from the dose that saturates a face, whereas the calculation is for its best site. The 12 chances that H₂ or CH₄ reacts at a collision with a metal were 1.6 decades off, too high in 12, which passes (rev-vdW-DF2 was 1.0 decades off, too high in 10, and passes). The 43 full layers' densities were 27% off, which misses. On metals the outcome was right for 42 of 43 molecules that react on heating, and 18 of 27 that leave whole, which misses. Another 5 of its slowest cases hadn't ended. No rate was checked for a precursor of Mo, Ru or Hf, on a native oxide, or for any precursor on a layer. The Si₃N₄ slab isn't in its lowest form. The values here count from the slab as it was prepared, unless they say otherwise.", "definitions": "Energies are electronic ones, in eV, with no zero-point term. A binding energy, a top and a reaction energy count from the surface and the molecule apart, and are negative where they lie lower. A reaction's top is its highest saddle, or what stands in for one, and its products may lie higher still. Its barrier is that top above the whole molecule's bound state, as it's given. No barrier was searched between that state and the gas or a path's start, so the desorption barrier is taken as the binding's size. A reaction's values are those of the site where its path was followed, and its product may lie lower at another. A table of the fastest reaction's rates takes each method's own fastest at each temperature. A star marks what is bound to the surface, and ·H a molecule or ligand that has taken up a hydrogen.", "rates": {"about": "Rates are by transition-state theory, from each named method's energies on r²SCAN+rVV10's structures, with a value for each temperature. The spread is the range of the methods' logarithms. rev-vdW-DF2 and optB88-vdW are close kin, so their agreement shows little. Gases are ideal, with their translation, rigid rotation, symmetry number and spin. Calculated vibrations are r²SCAN+rVV10's harmonic ones, of the whole molecule and of the surface's light atoms that it engages. A small imaginary one counts as real, and any under 50 cm⁻¹ is raised to that. Estimated vibrations come from a rule of ours, which turns a gas's rigid motions into soft vibrations and is fitted to calculated ones, so their prefactors are only typical ones. On 919 calculated states, most of them outside that fit, it misses the free energy's thermal part by 12% on average (about 13-fold in a rate at 280 °C), and by far more with bulky ligands, so it's shifted to match a like calculated state where there is one. Where H₂ meets a precursor's fragment, the estimate for a top or an added product is instead the median of the like calculated ones, which misses those by 7% on average. Every site is taken to cover 0.2 nm², to match the calculated one, to ignore its neighbours and to trap each molecule that strikes it while it's empty. Desorption follows from that by detailed balance. “At once” marks a constant over kT/h, about 10¹³ s⁻¹, where this theory fails and no spread is given. A reaction's rate is how fast an unreacted site is converted for good, if that were its only reaction. A product can fall back until its by-product leaves, or until a further step uses it up, which is assumed to take a second. Only the time that a site spends unreacted is counted, so a rate can exceed that step's. An H atom that splits off an arriving molecule on a metal is assumed not to return. The rate includes the wait for a molecule, so it can't exceed the collisions, and methods that all reach that limit may still differ on the barrier. Tunnelling, other conformers and a weakly bound molecule's free gliding are left out, so the spread isn't the whole error. These are single steps on an ideal face, and not rates of growth.", "celsius": [150, 250, 350], "pressures_Pa": {"precursor": 10, "co-reactant": 100}}, "surfaces": {"Cu(111)": {"is": "bare Cu(111)", "work_function_eV": {"r²SCAN+rVV10": 4.93}}, "Si₃N₄": {"is": "amorphous Si₃N₄ with 4.3 NH₂ and 4.3 NH per nm²", "note": "This is one patch of 1.2 nm² of one glass, whose sites differ from each other and from other patches'. Its top has tetrahedra that share an edge, which may be unusually reactive.", "slab's_band_edges_from_the_vacuum_eV": {"r²SCAN+rVV10": {"highest_filled": -4.53, "lowest_empty": -0.76}, "HSE06-D3(BJ)": {"highest_filled": -5.15, "lowest_empty": -0.75}}}}, "precursor_on_the_clean_surfaces": {"Si₃N₄": {"cell": "1.16 nm², 105 atoms before the gas, 1×1 k-points and 540 eV", "whole_molecule": {"held_by": "no bond or hydrogen bond, going by distances", "shortest_distances_Å": {"its Co to the face's H": 2.69}, "bader_charge_of_the_bound_molecule_e": -0.01, "binding_energy_eV": {"r²SCAN+rVV10": -0.75, "rev-vdW-DF2": -0.64, "optB88-vdW": -0.81, "HSE06-D3(BJ)": -0.81, "ωB97M-V": -0.77, "spread": "0.17 eV (23%)"}, "vibrations": "calculated", "desorption": {"log10_rate_constant_per_second": {"r²SCAN+rVV10": [9.3, 10.8, 11.8], "rev-vdW-DF2": [10.7, 11.9, 12.7], "optB88-vdW": [8.6, 10.3, 11.3], "HSE06-D3(BJ)": [8.6, 10.3, 11.3], "ωB97M-V": [9.1, 10.7, 11.7], "spread": [2.1, 1.6, 1.4]}}}, "fastest_reaction_by_r²SCAN+rVV10_at_250_C": {"equation": "CoCp(CO)₂ → Co(C₅H₅)(CO)* + CO", "doubts": ["Some of these results are doubtful; see the notes after them."], "sort": "loss of its CO to the gas", "lengths_at_its_top_Å": {"Co–C, parting": 2.14, "Co–N, forming": 2.11}, "reaction_energy_with_the_by_product_in_the_gas_eV": {"r²SCAN+rVV10": 0.85, "rev-vdW-DF2": 0.89, "optB88-vdW": 0.71, "HSE06-D3(BJ)": 0.54, "spread": "0.35 eV (41%)"}, "vibrations": "calculated and estimated", "notes_on_the_results": {"doubts": ["The total spin changes on its way, and that crossing wasn't calculated."]}}, "other_reactions": [{"equation": "CoCp(CO)₂ → CoC₇H₅O₂*, with new covalent bonds", "doubts": ["Some of these results are doubtful; see the notes after them."], "r²SCAN+rVV10": {"reaction_energy_eV": -0.81}, "notes_on_the_results": {"doubts": ["Its reaction energy is that of a lower form of the product, to which no way was calculated."]}}, {"equation": "N–H* + CoCp(CO)₂ → N–Co(CO)₂* + CpH", "r²SCAN+rVV10": {"reaction_energy_with_the_by_product_in_the_gas_eV": 0.98}}]}}, "co_reactant_on_the_clean_surface": {"Cu(111)": {"cell": "0.88 nm², 64 atoms before the gas, 4×4 k-points and 510 eV", "whole_molecule": {"held_by": "no bond or hydrogen bond, going by distances", "shortest_distances_Å": {"its H to the face's Cu": 2.99}, "bader_charge_of_the_bound_molecule_e": -0.01, "binding_energy_eV": {"r²SCAN+rVV10": -0.04, "rev-vdW-DF2": -0.04, "optB88-vdW": -0.06, "spread": "0.02 eV"}, "vibrations": "calculated", "desorption": {"log10_prefactor_per_second_at_250_C": 11.4, "log10_rate_constant_per_second": {"r²SCAN+rVV10": [11.9, 11.8, 11.7], "rev-vdW-DF2": [12.0, 11.9, 11.8], "optB88-vdW": [11.8, 11.7, 11.6], "spread": [0.2, 0.2, 0.2]}}}, "fastest_reaction_by_r²SCAN+rVV10_at_250_C": {"equation": "H₂ → H* + H*", "doubts": ["Some of these results are doubtful; see the notes after them."], "sort": "scission of its H–H bond", "lengths_at_its_top_Å": {"H–H, parting": 0.91}, "bader_charge_of_the_gas's_atoms_at_its_end_e": -0.6, "barrier_eV": {"r²SCAN+rVV10": 0.37, "rev-vdW-DF2": 0.57, "optB88-vdW": 0.68, "spread": "0.31 eV (84%)"}, "top_eV": {"r²SCAN+rVV10": 0.33, "rev-vdW-DF2": 0.53, "optB88-vdW": 0.62, "spread": "0.29 eV (88%)"}, "reaction_energy_eV": {"r²SCAN+rVV10": -0.73, "rev-vdW-DF2": -0.38, "optB88-vdW": -0.28, "spread": "0.45 eV (62%)"}, "vibrations": "calculated", "log10_prefactor_per_second_at_250_C": 9.6, "notes_on_the_results": {"doubts": ["By r²SCAN+rVV10 at 250 °C its H could return within a second, so its rate holds only if that H is carried off.", "Its reaction energy is that of a lower form of the product, to which no way was calculated."]}}, "log10_rate_of_the_fastest_reaction_per_site_per_second": {"r²SCAN+rVV10": [0.7, 1.4, 1.8], "rev-vdW-DF2": [-1.7, -0.6, 0.2], "optB88-vdW": [-2.8, -1.5, -0.6], "spread": [3.5, 2.9, 2.4]}}}, "comparison": {"about": "These are calculated steps on ideal slabs, and no forecast of whether or where a film grows, even where the methods agree. A rule that we built on such steps called 22 of 50 published cases of selective deposition rightly (44%), where always saying “no selectivity” gets 25. What follows comes from the same states as the rates above. The precursor's uptake is how often an empty site gains it for at least a second. Where the bound molecule stays that long, every collision is assumed to count, less any that a calculated saddle before that state turns back. Otherwise it's the collisions times the chance of its likeliest reaction that leaves its central atom there. It has a range where a product can fall back or carry that atom off, or where the whole molecule, if it ignored its neighbours, would fill most sites but leaves within a second, as the further step that uses that state up takes a second or no time. Where r²SCAN+rVV10 has a by-product leave within that second, its calculated exit is the further step, and gives no range.", "log10_of_the_precursor's_uptake_on_Cu(111)_over_that_on_Si₃N₄": {"r²SCAN+rVV10": [14.7, "10.5 to 13.1", "9.1 to 12.0"], "rev-vdW-DF2": ["11.4 to 16.6", "7.3 to 14.6", "7.0 to 13.6"], "optB88-vdW": ["9.8 to 14.7", "5.7 to 13.0", "4.5 to 11.6"], "spread": [4.9, 4.8, 4.6]}, "at_250_C": "By r²SCAN+rVV10, on Cu(111) the precursor is taken up by reacting (CoCp(CO)₂ → C₇H₄CoO₂* + H*, by C–H scission), at about 10^2 s⁻¹, or at about 10^4 s⁻¹ if the product of another path (CoCp(CO)₂ → Co(C₅H₅)(CO)* + CO*), which can fall back, is used up at once. On Cu(111) that holds only if the H that it loses doesn't return. On Si₃N₄ the precursor is taken up by reacting (CoCp(CO)₂ → Co(C₅H₅)(CO)* + CO), at about 10^-9 s⁻¹. Its calculated uptake is at least tenfold faster on Cu(111) by all 3 methods."}, "run_times": {"about": "Measured hours of all the calculations that this pair draws on, most of which other records share. A card is a GPU.", "programs": ["dft", "dft", "PET-MAD-S 1.6.0", "dft-python", "simple-dftd3 1.7"], "r²SCAN+rVV10": {"core_hours": 2096.52}, "rev-vdW-DF2": {"core_hours": 54.21}, "optB88-vdW": {"core_hours": 64.74}, "HSE06-D3(BJ)": {"core_hours": 77.26, "card_hours": 0.01}, "ωB97M-V": {"core_hours": 262.43, "card_hours": 0.01}, "searches, and other runs": {"core_hours": 314.18, "card_hours": 0.17}}}